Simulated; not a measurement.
{"material": "amorphous SiO₂/largely crystalline HfO₂ with an oxide layer of Pm, at 3.6×10¹⁴ cations/cm²", "family": "thinner and thicker dipole layers between amorphous silica and largely crystalline hafnia", "design": {"dopant": "Pm", "codopant": null, "share": 50, "cations": 4}, "added_cations_1e14_per_cm2": {"Pm": 3.63}, "method": "Learned potentials made this structure. NEP89 quenched the two films, and PET-MAD relaxed them, and then, with every mass set to 25 u, melted the middle of the stack at 5000 K, held it at 3200 K for 4.5 ps, cooled it to 1400 K in 9 ps and then to 100 K, and relaxed it. r²SCAN in our DFT code at 500 eV (PAW, Γ point, dipole correction) then relaxed it for up to 12 steps, towards 0.12 eV/Å. Atoms tagged 0 stayed where the potentials put them, and those tagged 2 moved as one body. The undoped stacks' and crystalline oxides' values were calculated beforehand in our DFT code, with the same PAW files. A threshold shift is the vacuum step of a blank, which is the same stack with a layer of HfO₂, less this stack's. The learned potential is poor for open 4f shells, so it melted La in place of Pm, and only the DFT relaxation tells the two apart. There Pm is trivalent, with its 4f electrons held in the core, so their levels are left out of the gap. The blank's layer has as many cations as this one. What HSE06 adds to the blank is taken from a blank with eight. No cell was tested for whether bonds still join the silica to the hafnia.", "check_against_measurements": "At this dose the method failed its check. With La, Al and Y, mean shifts from the blank were 0.165 V off, where predicting no shift gives 0.166, though the three came out in the measured order. From the stack with no layer, which wasn't the check's zero, they were 0.05 V off. The measured values were interpolated or scaled from other doses, and the other elements and quantities are unchecked at this one. No measured shift was compared for Pm.", "limits": "There is no silicon channel, gate metal or fixed charge, and the layer was put at the interface by hand. The potentials have no explicit long-range electrostatics. PET-MAD's energies favour large dipoles more than r²SCAN's do, so it probably exaggerates differences between layers. The slab's free faces can set its gap. The melt's height is fixed by an assumed volume for each oxide, which the added thickness mostly repeats.", "note": "This is one small glass. Its step scatters from glass to glass by 0.6 to 1.2 V, depending on the layer, so only the mean of many is a prediction. A state's shares are as our DFT code divides it among the atoms, and another division would give other shares.", "caution": "Some of these results are doubtful; see the notes after them.", "zero_of_the_shifts": "The blank only adds HfO₂ to HfO₂, which should shift nothing, yet its vacuum step lies 0.21 ± 0.05 V from that of the stack with no layer, for an unknown cause. So the zero of these shifts is unsure by about that much, and those from the blank were mostly more negative than the measured ones.", "threshold_shift_of_all_cells_V": {"mean": -0.421, "standard_error": 0.082, "cells": 128, "mean_from_the_stack_with_no_layer": -0.207}, "r2SCAN": {"vacuum_step_hafnia_less_silica_eV": -0.447, "slab_gap_eV": 4.348, "highest_filled_state_shares": {"O": 0.95, "Si": 0.0, "Hf": 0.05, "Pm": 0.0}, "lowest_empty_state_shares": {"O": 0.66, "Si": 0.25, "Hf": 0.02, "Pm": 0.07}, "threshold_shift_V": -1.438, "largest_force_left_eV_per_angstrom": 0.054, "dopants": {"Pm": {"effective_coordination_number": 5.22, "oxygen_bond_angstrom": 2.371, "share_of_its_oxygens_on_Si": 0.58, "share_of_its_oxygens_on_Hf": 0.68}}, "Si_O_Si_bridges": 43, "oxygens_on_one_Si": 10, "O_O_bonds": 0}, "structure_from_the_learned_potentials": {"cell_angstrom": [10.5, 10.5, 29.0], "elements": "O O Si O Si Si Si O O O O Si O O O O O O O Si O Si O Si O Si Si O O Si O Si O O O O O Si O O Si O Si Si O O Si O O O O Si Si O O O Si O Si O O O O O O O O Si O Si Si O Hf O O Hf O Hf O O Hf O Hf O O O O O Hf Hf O O Hf O O O O Hf O O Hf O O O O O O O Hf Hf O O O O Hf O Hf O Hf Hf O O Hf Hf Hf O O Hf O O Hf O Hf O O O O Hf O Hf O O O O O O O O O O Pm Pm Pm Pm", "tags": "0111000110110110100101010110110110111100010001011111101100011000100111012211111112222121122112112121121111221221212222211222112122222111221121211111111111", "positions_angstrom": [[1.367, 3.552, 9.41], [10.066, 4.044, 11.333], [6.732, 5.067, 9.966], [4.899, 5.832, 15.583], [2.68, 0.043, 7.615], [1.785, 3.06, 7.914], [7.221, 2.867, 6.299], [4.964, 10.462, 13.601], [10.325, 1.492, 10.249], [1.906, 1.447, 7.847], [6.683, 8.44, 11.69], [5.371, 7.432, 11.647], [5.672, 4.278, 9.002], [8.894, 8.5, 15.402], [3.18, 4.76, 13.904], [3.459, 10.0, 8.961], [1.833, 8.887, 14.568], [0.466, 3.497, 6.989], [2.461, 7.602, 8.941], [1.276, 10.356, 14.721], [6.526, 1.433, 5.898], [1.688, 4.743, 14.727], [8.234, 2.994, 7.651], [7.402, 9.753, 10.978], [9.153, 5.465, 6.921], [4.671, 5.487, 14.031], [5.894, 10.019, 14.888], [6.089, 9.77, 7.132], [6.443, 0.483, 11.38], [5.281, 0.954, 12.374], [8.081, 5.749, 9.24], [10.466, 10.414, 10.726], [2.226, 0.965, 13.857], [5.876, 3.805, 6.512], [10.195, 0.119, 14.332], [1.236, 10.46, 11.759], [5.842, 6.179, 10.753], [0.545, 2.925, 10.676], [10.291, 7.312, 8.234], [7.688, 7.738, 7.709], [4.943, 3.433, 7.823], [7.394, 10.344, 14.284], [8.811, 6.591, 8.042], [9.366, 3.856, 6.769], [3.839, 0.305, 6.467], [4.051, 8.233, 11.072], [5.399, 0.698, 6.864], [1.642, 2.551, 11.819], [8.704, 5.995, 12.914], [6.027, 4.7, 13.568], [1.727, 5.858, 15.884], [9.536, 4.662, 12.774], [6.89, 3.61, 12.706], [5.242, 8.067, 8.922], [7.111, 3.996, 11.147], [8.42, 3.454, 13.334], [3.756, 8.474, 9.493], [8.5, 3.417, 5.379], [6.584, 8.789, 8.299], [3.801, 1.124, 11.707], [0.367, 4.7, 13.748], [1.533, 9.385, 7.319], [3.312, 3.668, 7.612], [7.314, 9.8, 9.348], [5.885, 2.352, 12.949], [0.505, 9.265, 9.711], [5.182, 1.82, 8.054], [8.814, 10.05, 15.083], [5.176, 0.384, 16.095], [2.262, 1.122, 12.238], [1.046, 8.33, 8.497], [8.994, 9.957, 11.32], [8.529, 9.71, 22.086], [5.031, 0.646, 23.613], [4.803, 6.846, 13.086], [1.487, 0.192, 18.279], [1.546, 6.908, 19.618], [5.089, 5.402, 18.186], [8.534, 9.408, 19.963], [5.005, 9.418, 19.923], [10.329, 2.818, 19.517], [10.276, 5.578, 21.805], [1.524, 4.459, 22.09], [3.279, 0.322, 21.802], [3.277, 5.569, 21.795], [10.304, 9.45, 18.063], [10.279, 0.327, 21.794], [6.714, 4.108, 18.011], [1.488, 5.504, 18.094], [6.778, 7.045, 23.187], [1.526, 0.644, 23.615], [6.825, 9.404, 18.019], [5.161, 0.186, 18.287], [1.524, 3.086, 23.564], [1.519, 3.293, 15.454], [10.339, 4.062, 17.883], [5.023, 3.088, 23.568], [8.51, 5.404, 18.149], [3.276, 3.044, 21.608], [5.027, 1.669, 19.757], [6.796, 2.783, 19.516], [8.525, 5.898, 23.621], [1.601, 9.426, 19.934], [1.582, 4.227, 19.828], [8.661, 0.624, 16.284], [1.576, 1.669, 19.716], [10.277, 8.301, 21.608], [6.777, 8.299, 21.604], [6.81, 8.004, 19.448], [10.278, 7.048, 23.192], [5.028, 5.896, 23.61], [5.071, 6.876, 19.631], [10.279, 3.051, 21.607], [8.574, 4.195, 19.882], [3.278, 7.043, 23.183], [3.278, 8.295, 21.599], [10.279, 1.794, 23.188], [6.779, 0.326, 21.796], [6.778, 1.792, 23.192], [3.317, 2.817, 19.479], [10.313, 1.488, 17.951], [8.529, 0.644, 23.614], [1.528, 9.709, 22.086], [3.278, 1.792, 23.192], [10.261, 8.006, 19.463], [4.969, 4.229, 19.918], [8.527, 8.34, 23.56], [3.298, 8.014, 19.493], [5.027, 8.337, 23.557], [8.53, 3.086, 23.562], [5.027, 4.455, 22.089], [6.778, 5.574, 21.798], [8.528, 4.461, 22.092], [3.442, 3.986, 17.761], [8.579, 1.674, 19.772], [8.505, 6.899, 19.654], [1.53, 8.338, 23.558], [5.029, 9.709, 22.086], [3.297, 9.276, 17.879], [8.54, 0.217, 18.324], [1.53, 5.897, 23.616], [10.266, 6.584, 17.916], [6.773, 3.047, 21.611], [8.556, 4.931, 16.122], [5.71, 8.467, 15.224], [6.802, 6.619, 17.75], [1.64, 0.478, 16.185], [3.316, 6.596, 17.878], [6.801, 1.389, 18.045], [3.353, 1.34, 17.942], [7.596, 6.729, 14.988], [9.668, 2.861, 15.919], [3.42, 7.889, 15.842], [3.476, 2.151, 15.838]]}, "structure_after_r2SCAN": {"cell_angstrom": [10.5, 10.5, 29.0], "elements": "O O Si O Si Si Si O O O O Si O O O O O O O Si O Si O Si O Si Si O O Si O Si O O O O O Si O O Si O Si Si O O Si O O O O Si Si O O O Si O Si O O O O O O O O Si O Si Si O Hf O O Hf O Hf O O Hf O Hf O O O O O Hf Hf O O Hf O O O O Hf O O Hf O O O O O O O Hf Hf O O O O Hf O Hf O Hf Hf O O Hf Hf Hf O O Hf O O Hf O Hf O O O O Hf O Hf O O O O O O O O O O Pm Pm Pm Pm", "tags": "0111000110110110100101010110110110111100010001011111101100011000100111012211111112222121122112112121121111221221212222211222112122222111221121211111111111", "positions_angstrom": [[1.367, 3.552, 9.41], [10.257, 4.122, 11.382], [6.749, 5.072, 9.971], [5.315, 5.972, 15.559], [2.68, 0.043, 7.615], [1.785, 3.06, 7.914], [7.221, 2.867, 6.299], [5.283, 10.52, 13.504], [10.398, 1.524, 10.347], [1.906, 1.447, 7.847], [6.737, 8.519, 11.652], [5.445, 7.492, 11.634], [5.672, 4.278, 9.002], [9.204, 8.614, 15.356], [3.574, 4.724, 13.913], [3.459, 10.0, 8.961], [2.308, 8.938, 14.524], [0.466, 3.497, 6.989], [2.461, 7.602, 8.941], [1.7, 10.386, 14.635], [6.526, 1.433, 5.898], [2.055, 4.802, 14.683], [8.234, 2.994, 7.651], [7.526, 9.803, 10.963], [9.153, 5.465, 6.921], [5.0, 5.563, 14.036], [6.28, 10.145, 14.766], [6.089, 9.77, 7.132], [6.71, 0.637, 11.346], [5.52, 1.073, 12.318], [8.081, 5.749, 9.24], [10.596, 10.434, 10.757], [2.587, 1.009, 13.738], [5.876, 3.805, 6.512], [10.628, 0.081, 14.194], [1.493, 10.494, 11.635], [5.891, 6.205, 10.762], [0.651, 2.947, 10.729], [10.291, 7.312, 8.234], [7.688, 7.738, 7.709], [4.943, 3.433, 7.823], [7.78, 10.456, 14.169], [8.811, 6.591, 8.042], [9.366, 3.856, 6.769], [3.839, 0.305, 6.467], [4.083, 8.239, 11.069], [5.399, 0.698, 6.864], [1.838, 2.582, 11.774], [8.993, 6.09, 12.994], [6.37, 4.843, 13.55], [2.186, 5.98, 15.763], [9.795, 4.746, 12.838], [7.139, 3.683, 12.707], [5.242, 8.067, 8.922], [7.236, 4.027, 11.125], [8.668, 3.52, 13.323], [3.756, 8.474, 9.493], [8.5, 3.417, 5.379], [6.584, 8.789, 8.299], [4.061, 1.212, 11.594], [0.686, 4.731, 13.749], [1.533, 9.385, 7.319], [3.312, 3.668, 7.612], [7.314, 9.8, 9.348], [6.076, 2.466, 12.97], [0.505, 9.265, 9.711], [5.182, 1.82, 8.054], [9.21, 10.15, 14.964], [5.643, 0.599, 15.94], [2.518, 1.163, 12.129], [1.046, 8.33, 8.497], [9.12, 9.942, 11.316], [9.087, 9.881, 21.918], [5.589, 0.816, 23.445], [4.956, 6.928, 13.102], [2.008, 0.345, 18.147], [2.077, 7.074, 19.482], [5.612, 5.548, 17.99], [9.07, 9.576, 19.791], [5.544, 9.583, 19.739], [10.855, 2.973, 19.365], [10.834, 5.748, 21.636], [2.082, 4.629, 21.922], [3.837, 0.493, 21.633], [3.835, 5.74, 21.627], [10.838, 9.606, 17.908], [10.837, 0.498, 21.625], [7.26, 4.283, 17.867], [2.002, 5.663, 17.97], [7.336, 7.216, 23.018], [2.084, 0.815, 23.446], [7.357, 9.579, 17.837], [5.697, 0.365, 18.113], [2.082, 3.257, 23.396], [1.882, 3.368, 15.429], [10.832, 4.225, 17.738], [5.581, 3.258, 23.4], [9.051, 5.571, 18.007], [3.834, 3.214, 21.44], [5.56, 1.83, 19.581], [7.331, 2.951, 19.36], [9.083, 6.068, 23.452], [2.16, 9.587, 19.769], [2.132, 4.387, 19.655], [9.161, 0.802, 16.105], [2.098, 1.831, 19.568], [10.835, 8.471, 21.439], [7.335, 8.47, 21.435], [7.34, 8.178, 19.267], [10.836, 7.218, 23.024], [5.586, 6.067, 23.441], [5.621, 7.038, 19.426], [10.837, 3.222, 21.438], [9.114, 4.362, 19.733], [3.836, 7.213, 23.015], [3.836, 8.466, 21.431], [10.837, 1.965, 23.02], [7.337, 0.497, 21.628], [7.336, 1.963, 23.023], [3.853, 2.974, 19.307], [10.83, 1.656, 17.787], [9.087, 0.815, 23.446], [2.086, 9.88, 21.917], [3.836, 1.963, 23.024], [10.79, 8.168, 19.311], [5.496, 4.391, 19.738], [9.085, 8.51, 23.391], [3.839, 8.169, 19.328], [5.585, 8.508, 23.389], [9.088, 3.257, 23.394], [5.585, 4.625, 21.921], [7.336, 5.744, 21.63], [9.086, 4.632, 21.923], [3.995, 4.094, 17.555], [9.117, 1.834, 19.618], [9.021, 7.07, 19.492], [2.088, 8.508, 23.39], [5.587, 9.879, 21.917], [3.822, 9.394, 17.676], [9.073, 0.384, 18.162], [2.088, 6.067, 23.447], [10.8, 6.749, 17.786], [7.331, 3.218, 21.442], [9.052, 5.082, 15.99], [6.073, 8.602, 15.142], [7.344, 6.789, 17.53], [2.103, 0.583, 16.057], [3.815, 6.73, 17.746], [7.345, 1.565, 17.888], [3.849, 1.469, 17.8], [7.944, 6.841, 15.011], [10.123, 3.024, 15.876], [3.88, 7.986, 15.767], [3.816, 2.191, 15.709]]}, "notes_on_the_results": {"known_limit": "Where our DFT code holds a lanthanide's 4f shell in the core, it uses pslibrary's PAW files with an added f projector. That projector was set by agreement with VASP, so a repeat in VASP isn't wholly independent. "}, "run_times": ["melt and quench of 2 cells with the learned potential PET-MAD, 64 runs (154 atoms): 2,827 to 5,290 s each on 4 vCPUs (AMD EPYC).", "r²SCAN relaxation in our DFT code, 128 runs (154 atoms): 116 to 854 s each on 16 vCPUs (AMD EPYC, Intel Xeon).", "HSE06 single point in our DFT code, 4 runs (154 atoms): 492 to 603 s each on 16 vCPUs (AMD EPYC)."]}